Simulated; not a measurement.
{"film": "amorphous In–Ga oxide (In:Ga = 1:1)", "defect": "one added H", "method": "Plane-wave PAW DFT in VASP 6.6.1, with the potentials In_d, Ga_d_GW, Zn, O and H, at 450 eV, in a periodic amorphous cell of about 72 metal atoms, made self-consistent at the one k-point (¼, ¼, ¼). Each run begins with a rough one in PBEsol, which in a charged cell gives a BRMIX warning, as it starts from neutral atoms. Every run is a single point at a structure that r²SCAN relaxed in our DFT code, in a cell that a learned potential had quenched. A defect's structure is a minimum from a search about one site. It needn't be the lowest there, nor its charge the stable one. The cell has one defect for about 100 O, and a uniform background cancels any charge. Its O are matched to the perfect film's by the least movement, which also names any vacant site, and a distance from the defect is from the nearest of that site and its H. The O K edge is the absorption of X-rays by one O's 1s electron, in the dipole approximation, as the mean of three polarisations. The cell is made self-consistent, without spin, with a whole 1s electron or half of one taken from that O and from the cell, in the meta-GGA r²SCAN or LAK. With that density held, the empty levels are found at four special k-points. A line's energy is its level, plus the cost in total energy of the whole hole in the same functional, plus one constant for each method, which puts crystalline ZnO's highest peak at 537.6 eV, the median of seven published spectra, which span 1.1 eV. Lines are Gaussians, 1 eV wide at half height, and there are no vibrations or excitations of a second electron. Everything is for 528 to 548 eV. The edge is where the cross-section first reaches 0.25 Mb, the mean energy is weighted by it, and a peak is a maximum that stands out by 3% of the highest. An initial-state shift is the depth of r²SCAN's 1s level with no hole, less the mean in the perfect cell. For that, the levels of the half of the atoms that lie furthest from the defect are aligned with the perfect cell's. The O is the hydroxyl's, or at a vacancy the one within 4 Å whose level the vacancy changes most, up or down. It's compared with the O at the same site of the perfect film. A film's spectrum would be the mean over all its O. The initial-state shifts aren't corrected for the charged defect's periodic images or background. In, Ga and Zn count as bonded to O within 2.65, 2.35 and 2.5 Å, and to H within 2.45, 2.2 and 2.25, and H to O within 1.3.", "film's_making": "The film is modelled by 8 cubic, periodic and stoichiometric cells of 180 atoms, with no surface and no hydrogen of their own. A learned potential cooled each from a melt, at 10 K/ps from 1,900 to 700 K, at no pressure. r²SCAN relaxed the cells to zero pressure, though a cube keeps a shear stress of about 1 GPa, and aged them: it put a vacancy (neutral, and +2) or a proton at each O, or a hydride beside each metal atom, relaxed, undid that and relaxed again, and kept any form that was over 0.04 eV lower with no O–O or metal–metal bond. A wider search can still find lower ones. A sputtered or ALD film isn't made so, and its structure may differ.", "known_errors": "At three sites in r²SCAN with a whole hole, a 3×3×3 mesh in place of the four k-points changed the cross-section by 1% on average, and moved the edge and peaks by at most 0.1 eV, though a faint peak can come or go. No larger cell was tried, and no second code has repeated a spectrum.", "lab_check": "Six measured peaks of crystalline β-Ga₂O₃, In₂O₃ and Mg(OH)₂ were compared with our nearest ones. On the scale that we had fixed beforehand, from the highest peaks of ZnO and MgO, r²SCAN's with a whole hole were 1.0 eV off on average, or 30% of the peaks' spacing, which misses our bar of 15%. That matched different peaks of MgO, so after seeing the spectra we set the scale here on ZnO alone. On it the miss is 0.5 eV (15%) with a whole hole in either functional, which is no fresh test. Half a hole does as well on the oxides, but gives no separate first peak in the hydroxide. The heights weren't checked, and we found no measured spectrum of a film like these or of a defect.", "series": "O K edges: added H atoms in amorphous In–Ga oxide (In:Ga = 1:1)", "cell": {"name": "cell 7, site 116", "atoms_with_no_defect": "In36 Ga36 O108", "side_Å": 13.26, "film's_density_g/cm³": 6.02}, "charge": "+1", "hydrogen_is": "a hydroxyl", "atoms_within_4_Å_of_the_defect_or_described_below,_by_their_numbers_in_this_cell,_xyz_in_Å": "H 180: 0.00 0.00 0.00; O 168: -0.66 -0.69 0.22; O 107: 1.47 0.93 0.42; Ga 41: 0.21 -1.62 1.69; Ga 47: 1.76 0.83 -1.37; O 161: 1.95 -1.72 0.85; O 90: -1.60 1.83 1.28; O 148: 1.27 -0.67 -2.39; In 4: -0.95 -2.42 -1.04; In 33: 0.52 2.48 1.42; Ga 68: -2.44 0.25 1.74; O 116: -1.55 -1.12 2.65; O 142: -0.44 -3.21 0.94; O 94: 1.16 2.24 -2.36; O 149: -1.24 -1.58 -2.93; In 12: 3.43 -0.15 0.96; O 106: -3.53 -0.58 0.52; O 95: 0.51 1.60 3.32; O 127: 3.54 0.23 -1.16; Ga 59: -2.10 3.12 0.03; O 152: 0.88 -1.24 3.46; O 77: -0.35 3.85 -0.07; In 30: 2.22 -3.22 -0.53; O 104: -1.25 1.26 -3.53; O 153: -2.97 2.29 -1.36", "about_this_form": ["The film doesn't go back once this defect is undone, so its changes include a lasting rearrangement."], "O": "atom 168", "is": "a hydroxyl's O", "neighbours_(and_how_many_O_each_metal_has)": "Ga at 1.95 Å (5 O), In at 2.16 Å (5 O); H at 0.975 Å", "from_the_defect_Å": 0.98, "in_the_perfect_film": "Ga at 1.91 Å (4 O), Ga at 1.97 Å (5 O), In at 2.11 Å (5 O)", "moved_from_there_Å": 0.42, "initial-state_shift_in_r²SCAN_eV": 0.54, "of_which_the_change_from_the_perfect_film_eV": 0.87, "absorption_in_the_perfect_film": {"cross-section_in_Mb_at_every_0.5_eV_from_528_eV": {"r²SCAN, whole hole": "0.00 0.00 0.00 0.00 0.00 0.02 0.06 0.13 0.29 0.60 1.05 1.19 0.96 0.72 0.66 0.63 0.57 0.50 0.51 0.58 0.67 0.72 0.73 0.69 0.69 0.74 0.76 0.64 0.50 0.39 0.34 0.36 0.41 0.43 0.42 0.40 0.40 0.40 0.35 0.32 0.33", "r²SCAN, half a hole": "0.00 0.00 0.00 0.00 0.02 0.04 0.08 0.15 0.28 0.53 0.84 1.06 1.07 1.00 0.93 0.79 0.61 0.55 0.59 0.66 0.73 0.77 0.77 0.74 0.79 0.93 1.04 0.92 0.67 0.49 0.45 0.47 0.50 0.50 0.48 0.50 0.50 0.45 0.39 0.38 0.38", "LAK, whole hole": "0.00 0.00 0.00 0.00 0.00 0.02 0.06 0.14 0.30 0.63 1.08 1.20 0.93 0.69 0.62 0.60 0.53 0.48 0.48 0.55 0.64 0.69 0.68 0.64 0.64 0.70 0.74 0.66 0.51 0.39 0.34 0.36 0.40 0.42 0.41 0.39 0.40 0.40 0.35 0.32 0.33"}, "peaks_in_eV_(and_Mb)": {"r²SCAN, whole hole": "533.4 (1.20), 538.8 (0.73), 540.8 (0.76), 544.5 (0.43)", "r²SCAN, half a hole": "533.8 (1.09), 538.7 (0.78), 541.0 (1.04), 545.8 (0.51)", "LAK, whole hole": "533.3 (1.21), 538.6 (0.70), 540.9 (0.74), 544.5 (0.42)"}, "edge_eV": {"r²SCAN, whole hole": 531.91, "r²SCAN, half a hole": 531.9, "LAK, whole hole": 531.89}, "mean_energy_eV": {"r²SCAN, whole hole": 538.7, "r²SCAN, half a hole": 538.98, "LAK, whole hole": 538.7}}, "absorption_with_the_defect": {"cross-section_in_Mb_at_every_0.5_eV_from_528_eV": {"r²SCAN, whole hole": "0.00 0.00 0.00 0.00 0.00 0.00 0.00 0.00 0.02 0.06 0.14 0.30 0.55 0.85 0.98 0.94 0.80 0.73 0.69 0.67 0.66 0.67 0.81 1.03 1.20 1.23 1.09 0.82 0.61 0.55 0.53 0.52 0.47 0.40 0.36 0.34 0.34 0.33 0.31 0.31 0.33", "r²SCAN, half a hole": "0.00 0.00 0.00 0.00 0.00 0.00 0.00 0.01 0.03 0.07 0.15 0.28 0.47 0.64 0.74 0.77 0.78 0.81 0.79 0.67 0.56 0.53 0.59 0.74 0.87 1.11 1.46 1.46 1.13 0.92 0.91 0.84 0.69 0.57 0.48 0.45 0.41 0.37 0.38 0.38 0.38", "LAK, whole hole": "0.00 0.00 0.00 0.00 0.00 0.00 0.00 0.00 0.02 0.05 0.12 0.27 0.52 0.86 1.04 0.99 0.80 0.67 0.65 0.66 0.66 0.64 0.77 0.98 1.15 1.17 1.03 0.82 0.62 0.54 0.52 0.53 0.50 0.42 0.36 0.35 0.34 0.33 0.31 0.31 0.32"}, "peaks_in_eV_(and_Mb)": {"r²SCAN, whole hole": "535.1 (0.98), 540.3 (1.24)", "r²SCAN, half a hole": "536.6 (0.81), 541.2 (1.53)", "LAK, whole hole": "535.1 (1.05), 540.3 (1.19)"}, "edge_eV": {"r²SCAN, whole hole": 533.36, "r²SCAN, half a hole": 533.42, "LAK, whole hole": 533.44}, "mean_energy_eV": {"r²SCAN, whole hole": 539.62, "r²SCAN, half a hole": 540.3, "LAK, whole hole": 539.64}}, "change_from_the_perfect_film_eV": {"edge": {"r²SCAN, whole hole": 1.46, "r²SCAN, half a hole": 1.51, "LAK, whole hole": 1.55}, "mean energy": {"r²SCAN, whole hole": 0.91, "r²SCAN, half a hole": 1.32, "LAK, whole hole": 0.94}}, "run_times": ["r²SCAN ground state, with core levels and field gradients, in VASP, 2 runs (180 to 181 atoms): 544 to 663 s each on 16 vCPUs (AMD EPYC).", "r²SCAN single point with a core hole, and its absorption at that density, in VASP, 2 runs (180 to 181 atoms): 3,313 to 3,575 s each on 16 vCPUs (AMD EPYC).", "r²SCAN single point with half a core hole, and its absorption at that density, in VASP, 2 runs (180 to 181 atoms): 2,776 to 3,359 s each on 16 vCPUs (AMD EPYC, Intel Xeon).", "LAK single point with a core hole, and its absorption at that density, in VASP, 2 runs (180 to 181 atoms): 1,699 to 3,054 s each on 16 vCPUs (AMD EPYC).", "LAK ground state, with core levels and field gradients, in VASP, 2 runs (180 to 181 atoms): 903 to 1,261 s each on 16 vCPUs (AMD EPYC, Intel Xeon)."]}